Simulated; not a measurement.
{"material": "ZrGa₂ on InP(001)", "family": "metallic compounds on III–V and II–VI semiconductors", "design": {"semiconductor": "InP", "face": "(001)", "contact": "ZrGa2"}, "name": "ZrGa₂ on InP(001)", "semiconductor": "InP", "semiconductor_face": "(001)", "contact": "ZrGa2", "contact_structure": "relaxed from COD 1522709", "contact_space_group": "Cmmm", "spin": "none, so any magnetic order is left out", "terminating_element": null, "segregated_element": null, "method": "Periodic cells of alternating semiconductor and contact, each with two interfaces and its own orientation of the contact, which takes the strain. The learned potential PET-MAD chose each cell's endings and arrangement. Our DFT code then relaxed all but the semiconductor's middle in r²SCAN (PAW, 480 eV). A barrier joins r²SCAN's Fermi level to the bulk's HSE06 band edges through the electrostatic potential in that middle, with spin–orbit coupling in the valence edge. It and the interface energy are means of the cell's two interfaces. The interface energy is against the bulk semiconductor and the strained contact, whose strain energy is the learned potential's, at the chemical potentials given, which are in the middle of any range that is left free, and against the pure element for any added atoms. That with no reservoir has each cell at the potentials that favour it least, of those that the two crystals allow. A relaxation has settled once its forces are under 0.12 eV/Å and the next step promises under 0.03 eV, or once they are under 0.35 eV/Å and two steps have gained under 0.03 eV.", "check_against_measurements": {"summary": "This method failed its comparison with measurements on such contacts. Against 47 published barriers of cleanly laid contacts on III–V crystals, nearly all pure metals and two on an antimony-covered face, it was 0.30 eV off (root mean square), and 0.19 eV too low on average. The difference between two contacts on one crystal was 0.22 eV off, which is worse than the 0.17 eV of predicting none, though the difference between two semiconductors under one metal did beat that. These compounds, the ordered alloys and interface energies are unchecked. So these values are this method's, and aren't known to be a real contact's.", "properties": {}}, "notes": ["every interface is clean and at 0 K; the search lets the outer 3 to 4 Å of each crystal mix, which for a reactive metal can take up most or all of the contact, as that may be only 11 Å thick", "the search is short and can miss the lowest arrangement, and the barriers have no image lowering or band bending", "the k-mesh is shifted to leave out the zone's centre, so states at a band's very edge aren't sampled; a negative barrier means that the Fermi level lies in the band, and its size is rough", "VASP supplied the band edges' small steps from the k-mesh to the true extrema, and the spin–orbit shift"], "caution": "Some of these results are doubtful; see the notes after them.", "electron_barrier_eV": 0.33, "hole_barrier_eV": 1.01, "hse06_band_gap_eV": 1.34, "interface_energy_J_per_m2": 0.45, "interface_energy_with_no_reservoir_J_per_m2": 1.29, "values_are": "means over the cells", "cells_without_a_result": 0, "barrier_standard_error_eV": 0.12, "barrier_standard_error_is": "from the difference between a cell's two interfaces", "chemical_potentials_against_the_elements_eV": {"In": -0.38, "P": -0.38, "Zr": -0.93, "Ga": -0.46}, "cells": [{"contact_face": "(010)", "contact_strains_percent": [4.8, 1.1], "area_angstrom2": 69.7, "formula": "Ga38In32P38Zr25", "electron_barrier_eV": 0.37, "hole_barrier_eV": 0.96, "interface_energy_J_per_m2": 0.41, "rough_electron_barriers_at_the_semiconductors_upper_and_lower_faces_from_the_field_in_its_middle_eV": [0.47, 0.28], "k_mesh": [4, 4, 1], "largest_force_eV_per_angstrom": 0.062, "relaxation_settled": true, "thickest_mixed_layer_angstrom": 0.7, "contact_atoms": 63, "contact_atoms_over_3.6_angstrom_from_the_semiconductors": 43, "structure_from_the_learned_potential": {"lattice_angstrom": [[8.349, 0.0, 0.0], [0.0, 8.349, 0.0], [0.049, 2.083, 42.592]], "species": ["Zr", "Zr", "Zr", "Zr", "Ga", "Ga", "Ga", "Ga", "P", "Ga", "Ga", "Ga", "Zr", "Zr", "Zr", "Zr", "P", "P", "P", "P", "In", "In", "In", "In", "P", "P", "P", "P", "In", "In", "In", "In", "P", "P", "P", "P", "In", "In", "In", "In", "P", "P", "P", "P", "In", "In", "In", "In", "P", "P", "P", "P", "In", "In", "In", "In", "P", "P", "P", "P", "In", "In", "In", "In", "P", "P", "P", "P", "In", "In", "In", "In", "P", "P", "P", "P", "In", "In", "In", "In", "P", "P", "P", "P", "P", "Zr", "Zr", "Zr", "Zr", "Zr", "Ga", "Ga", "Ga", "Ga", "Ga", "Ga", "Ga", "Zr", "Zr", "Zr", "Zr", "Ga", "Ga", "Ga", "Ga", "Ga", "Ga", "Ga", "Ga", "Zr", "Zr", "Zr", "Zr", "Ga", "Ga", "Ga", "Ga", "Ga", "Ga", "Ga", "Ga", "Zr", "Zr", "Zr", "Zr", "Ga", "Ga", "Ga", "Ga", "Ga", "Ga", "Ga", "Ga"], "cartesian_positions_angstrom": [[6.244, 0.068, -16.111], [6.24, 4.119, -16.106], [2.069, 8.311, -16.015], [2.066, 4.23, -16.015], [4.096, 2.096, -15.869], [0.04, 2.097, -15.868], [4.18, 6.272, -15.816], [8.308, 6.272, -15.816], [6.25, 2.088, -14.174], [6.24, 6.269, -14.066], [2.065, 2.095, -13.973], [2.067, 6.269, -13.964], [4.292, 0.161, -13.522], [8.202, 0.15, -13.521], [4.289, 4.029, -13.524], [8.203, 4.039, -13.524], [4.159, 6.27, -12.066], [0.01, 6.27, -12.056], [0.084, 2.096, -11.783], [4.093, 2.096, -11.773], [2.084, 6.258, -10.418], [6.254, 6.253, -10.432], [6.262, 2.077, -10.351], [2.085, 2.085, -10.211], [6.262, 4.19, -8.893], [6.263, 8.317, -8.891], [2.088, 8.293, -8.844], [2.088, 4.225, -8.842], [4.185, 4.19, -7.385], [4.185, 8.33, -7.385], [-0.012, 4.191, -7.385], [-0.01, 8.329, -7.385], [4.182, 6.259, -5.895], [4.179, 2.085, -5.924], [-0.005, 6.259, -5.894], [-0.003, 2.085, -5.924], [6.262, 2.087, -4.428], [6.262, 6.262, -4.428], [2.087, 2.087, -4.428], [2.087, 6.262, -4.428], [6.262, 4.174, -2.952], [6.262, 0.0, -2.952], [2.087, 4.174, -2.952], [2.087, 0.0, -2.952], [0.0, 8.349, -1.476], [0.0, 4.174, -1.476], [4.174, 8.349, -1.476], [4.174, 4.174, -1.476], [0.0, 2.087, 0.0], [0.0, 6.262, 0.0], [4.174, 2.087, 0.0], [4.174, 6.262, 0.0], [2.087, 6.262, 1.476], [2.087, 2.087, 1.476], [6.262, 6.262, 1.476], [6.262, 2.087, 1.476], [2.087, 0.0, 2.952], [2.087, 4.174, 2.952], [6.262, 0.0, 2.952], [6.262, 4.174, 2.952], [4.174, 4.174, 4.428], [4.174, 8.349, 4.428], [0.0, 4.174, 4.428], [0.0, 0.0, 4.428], [4.161, 6.264, 5.896], [4.161, 2.083, 5.896], [0.016, 6.263, 5.918], [0.015, 2.084, 5.918], [6.25, 2.07, 7.355], [6.25, 6.28, 7.354], [2.102, 2.078, 7.418], [2.102, 6.274, 7.418], [6.255, 4.175, 8.799], [6.228, 8.348, 8.842], [2.106, 4.175, 8.892], [2.096, 8.35, 8.919], [8.306, 4.175, 10.315], [4.23, 4.175, 10.335], [8.293, 0.005, 10.372], [4.192, 0.003, 10.415], [8.266, 6.209, 11.813], [8.272, 2.146, 11.817], [4.303, 2.289, 12.151], [4.296, 6.036, 12.167], [1.853, 8.342, 12.934], [4.273, 8.34, 13.463], [1.937, 2.366, 13.58], [1.924, 5.97, 13.585], [6.47, 2.306, 13.692], [6.474, 6.031, 13.694], [4.234, 4.17, 14.108], [8.232, 8.34, 14.302], [8.342, 4.165, 14.542], [2.212, 8.347, 15.602], [6.121, 8.346, 15.704], [2.169, 4.172, 16.063], [6.229, 4.174, 16.085], [4.188, 6.318, 16.334], [4.189, 2.024, 16.334], [0.045, 1.97, 16.406], [0.047, 6.369, 16.406], [6.287, 2.094, 18.247], [6.287, 6.265, 18.248], [2.123, 2.08, 18.258], [2.122, 6.28, 18.261], [0.015, 8.348, 18.346], [0.033, 4.173, 18.213], [4.221, 8.348, 18.27], [4.2, 4.174, 18.201], [0.03, 2.116, 20.166], [0.03, 6.232, 20.166], [4.201, 2.104, 20.143], [4.201, 6.244, 20.143], [6.294, 8.349, 20.485], [6.287, 4.174, 20.479], [2.111, 8.349, 20.511], [2.121, 4.175, 20.485], [0.042, 8.35, 22.35], [0.016, 4.175, 22.353], [4.193, 8.35, 22.34], [4.219, 4.176, 22.339], [6.288, 2.063, 22.701], [6.287, 6.287, 22.702], [2.119, 2.099, 22.72], [2.118, 6.252, 22.721], [4.197, 2.074, 24.602], [4.196, 6.291, 24.602], [0.04, 2.076, 24.6], [0.037, 6.29, 24.601], [6.295, 8.351, 24.61], [6.296, 4.177, 24.528], [2.117, 8.353, 24.597], [2.12, 4.178, 24.633]]}, "structure_relaxed_in_r2scan": {"lattice_angstrom": [[8.349, 0.0, 0.0], [0.0, 8.349, 0.0], [0.056, 2.082, 42.687]], "species": ["Zr", "Zr", "Zr", "Zr", "Ga", "Ga", "Ga", "Ga", "P", "Ga", "Ga", "Ga", "Zr", "Zr", "Zr", "Zr", "P", "P", "P", "P", "In", "In", "In", "In", "P", "P", "P", "P", "In", "In", "In", "In", "P", "P", "P", "P", "In", "In", "In", "In", "P", "P", "P", "P", "In", "In", "In", "In", "P", "P", "P", "P", "In", "In", "In", "In", "P", "P", "P", "P", "In", "In", "In", "In", "P", "P", "P", "P", "In", "In", "In", "In", "P", "P", "P", "P", "In", "In", "In", "In", "P", "P", "P", "P", "P", "Zr", "Zr", "Zr", "Zr", "Zr", "Ga", "Ga", "Ga", "Ga", "Ga", "Ga", "Ga", "Zr", "Zr", "Zr", "Zr", "Ga", "Ga", "Ga", "Ga", "Ga", "Ga", "Ga", "Ga", "Zr", "Zr", "Zr", "Zr", "Ga", "Ga", "Ga", "Ga", "Ga", "Ga", "Ga", "Ga", "Zr", "Zr", "Zr", "Zr", "Ga", "Ga", "Ga", "Ga", "Ga", "Ga", "Ga", "Ga"], "cartesian_positions_angstrom": [[6.234, 0.02, -16.178], [6.234, 4.17, -16.175], [2.058, 8.275, -16.148], [2.059, 4.262, -16.149], [4.077, 2.093, -15.943], [0.047, 2.094, -15.945], [4.164, 6.27, -15.886], [8.31, 6.269, -15.884], [6.241, 2.092, -14.199], [6.225, 6.268, -14.113], [2.052, 2.092, -14.113], [2.056, 6.268, -14.051], [4.303, 0.254, -13.52], [8.157, 0.233, -13.519], [4.295, 3.93, -13.521], [8.165, 3.95, -13.521], [4.185, 6.265, -12.133], [0.011, 6.265, -12.106], [0.056, 2.092, -11.704], [4.123, 2.092, -11.685], [2.085, 6.26, -10.457], [6.263, 6.259, -10.46], [6.265, 2.085, -10.278], [2.082, 2.086, -10.185], [6.264, 4.222, -8.873], [6.264, 8.297, -8.873], [2.092, 8.278, -8.848], [2.091, 4.244, -8.847], [4.184, 4.199, -7.382], [4.184, 8.323, -7.382], [-0.004, 4.201, -7.383], [-0.003, 8.321, -7.383], [4.178, 6.261, -5.886], [4.176, 2.086, -5.927], [-0.002, 6.261, -5.885], [-0.0, 2.086, -5.929], [6.262, 2.087, -4.428], [6.262, 6.262, -4.428], [2.087, 2.087, -4.428], [2.087, 6.262, -4.428], [6.262, 4.174, -2.952], [6.262, 0.0, -2.952], [2.087, 4.174, -2.952], [2.087, 0.0, -2.952], [0.0, 8.349, -1.476], [0.0, 4.174, -1.476], [4.174, 8.349, -1.476], [4.174, 4.174, -1.476], [0.0, 2.087, 0.0], [0.0, 6.262, 0.0], [4.174, 2.087, 0.0], [4.174, 6.262, 0.0], [2.087, 6.262, 1.476], [2.087, 2.087, 1.476], [6.262, 6.262, 1.476], [6.262, 2.087, 1.476], [2.087, 0.0, 2.952], [2.087, 4.174, 2.952], [6.262, 0.0, 2.952], [6.262, 4.174, 2.952], [4.174, 4.174, 4.428], [4.174, 8.349, 4.428], [0.0, 4.174, 4.428], [0.0, 0.0, 4.428], [4.162, 6.264, 5.894], [4.162, 2.085, 5.894], [0.011, 6.264, 5.916], [0.012, 2.085, 5.916], [6.248, 2.06, 7.364], [6.248, 6.289, 7.364], [2.101, 2.079, 7.414], [2.101, 6.272, 7.414], [6.245, 4.175, 8.794], [6.21, 8.349, 8.871], [2.095, 4.175, 8.896], [2.094, 8.35, 8.907], [8.291, 4.177, 10.316], [4.219, 4.173, 10.333], [8.3, 0.004, 10.351], [4.162, -0.001, 10.44], [8.297, 6.221, 11.799], [8.295, 2.135, 11.799], [4.312, 2.295, 12.158], [4.312, 6.05, 12.16], [1.828, 8.347, 12.903], [4.24, 8.346, 13.485], [1.949, 2.346, 13.619], [1.949, 6.0, 13.621], [6.474, 2.313, 13.67], [6.476, 6.034, 13.669], [4.205, 4.173, 14.163], [8.263, 8.348, 14.33], [8.342, 4.173, 14.513], [2.234, 8.348, 15.66], [6.132, 8.347, 15.64], [2.17, 4.173, 16.039], [6.249, 4.174, 16.046], [4.185, 6.302, 16.333], [4.186, 2.045, 16.333], [0.071, 2.006, 16.421], [0.072, 6.341, 16.421], [6.295, 2.074, 18.245], [6.295, 6.274, 18.245], [2.128, 2.036, 18.27], [2.128, 6.313, 18.27], [0.02, 8.349, 18.34], [0.07, 4.174, 18.271], [4.241, 8.348, 18.271], [4.178, 4.174, 18.225], [0.035, 2.107, 20.194], [0.035, 6.242, 20.194], [4.208, 2.105, 20.16], [4.208, 6.244, 20.16], [6.29, 8.349, 20.479], [6.293, 4.174, 20.454], [2.121, 8.349, 20.485], [2.123, 4.174, 20.46], [0.047, 8.35, 22.357], [0.025, 4.175, 22.36], [4.19, 8.35, 22.344], [4.213, 4.175, 22.346], [6.29, 2.086, 22.693], [6.29, 6.264, 22.692], [2.118, 2.103, 22.724], [2.119, 6.248, 22.724], [4.217, 2.044, 24.6], [4.217, 6.308, 24.6], [0.017, 2.062, 24.602], [0.016, 6.29, 24.603], [6.292, 8.35, 24.564], [6.284, 4.176, 24.565], [2.114, 8.35, 24.565], [2.122, 4.175, 24.626]]}}, {"contact_face": "(010)", "contact_strains_percent": [4.8, 1.1], "area_angstrom2": 87.1, "formula": "Ga50In39P46Zr32", "electron_barrier_eV": 0.27, "hole_barrier_eV": 1.06, "interface_energy_J_per_m2": 0.54, "rough_electron_barriers_at_the_semiconductors_upper_and_lower_faces_from_the_field_in_its_middle_eV": [0.62, -0.08], "k_mesh": [4, 4, 1], "largest_force_eV_per_angstrom": 0.043, "relaxation_settled": true, "thickest_mixed_layer_angstrom": 4.0, "contact_atoms": 82, "contact_atoms_over_3.6_angstrom_from_the_semiconductors": 53, "structure_from_the_learned_potential": {"lattice_angstrom": [[4.174, 8.349, 0.0], [-8.349, 4.174, 0.0], [-0.359, 2.408, 42.43]], "species": ["Zr", "Zr", "Zr", "Zr", "Zr", "Ga", "Ga", "Ga", "Ga", "Ga", "Ga", "Ga", "Ga", "Ga", "Ga", "Zr", "Zr", "Zr", "Zr", "Zr", "P", "P", "P", "P", "P", "Zr", "In", "Zr", "In", "In", "In", "In", "P", "P", "P", "P", "P", "In", "In", "In", "In", "In", "P", "P", "P", "P", "P", "In", "In", "In", "In", "In", "P", "P", "P", "P", "P", "In", "In", "In", "In", "In", "P", "P", "P", "P", "P", "In", "In", "In", "In", "In", "P", "P", "P", "P", "P", "In", "In", "In", "In", "In", "P", "P", "P", "P", "P", "In", "In", "In", "In", "In", "P", "P", "P", "P", "P", "Ga", "In", "In", "In", "In", "P", "P", "P", "P", "P", "Zr", "Zr", "Zr", "Zr", "Zr", "Ga", "Ga", "Ga", "Ga", "P", "Ga", "Ga", "Ga", "Ga", "Zr", "Zr", "Ga", "Zr", "Zr", "Zr", "Ga", "Ga", "Ga", "Ga", "Ga", "Ga", "Ga", "Ga", "Ga", "Ga", "Zr", "Zr", "Zr", "Zr", "Zr", "Ga", "Ga", "Ga", "Ga", "Ga", "Ga", "Ga", "Ga", "Ga", "Ga", "Zr", "Zr", "Zr", "Zr", "Zr", "Ga", "Ga", "Ga", "Ga", "Ga", "Ga", "Ga", "Ga", "Ga", "Ga"], "cartesian_positions_angstrom": [[-3.037, 5.725, -16.227], [-0.345, 2.289, -16.219], [-6.226, 3.148, -16.194], [0.456, 8.19, -16.18], [-5.381, 8.937, -16.081], [0.043, 5.227, -15.966], [-3.29, 2.738, -15.963], [-2.5, 8.588, -15.926], [3.391, 7.766, -15.842], [-5.873, 6.062, -15.639], [-1.723, 3.995, -14.344], [-0.86, 9.733, -14.136], [-7.476, 4.863, -13.951], [1.748, 6.634, -13.992], [-4.14, 7.308, -13.898], [-1.165, 6.747, -13.848], [-1.978, 1.207, -13.602], [-4.472, 4.142, -13.6], [-3.796, 10.407, -13.545], [0.95, 3.77, -13.494], [-2.311, 8.597, -12.471], [0.298, 5.774, -11.9], [-3.751, 2.2, -11.804], [-4.493, 5.971, -11.798], [-0.214, 2.114, -11.737], [-1.888, 4.246, -11.626], [-2.281, 11.207, -11.121], [-0.235, 8.114, -10.985], [2.804, 6.144, -10.934], [-6.471, 6.324, -10.19], [-2.668, 6.628, -10.098], [-1.997, 1.951, -9.793], [1.983, 7.995, -8.935], [-2.011, 8.757, -8.916], [2.14, 4.35, -8.974], [-6.301, 4.158, -8.876], [-2.088, 4.307, -8.811], [-0.067, 8.294, -7.319], [-4.223, 4.169, -7.372], [-4.186, 8.367, -7.428], [-0.029, -0.064, -7.392], [0.086, 4.229, -7.424], [-4.167, 2.074, -5.92], [-4.17, 6.278, -5.936], [-4.175, 10.411, -5.903], [-0.004, 2.088, -5.978], [-0.002, 6.235, -5.879], [2.087, 6.262, -4.428], [-2.087, 2.087, -4.428], [-2.087, 6.262, -4.428], [-2.087, 10.436, -4.428], [-6.262, 6.262, -4.428], [2.087, 8.349, -2.952], [-2.087, 4.174, -2.952], [-2.087, 8.349, -2.952], [-6.262, 4.174, -2.952], [2.087, 4.174, -2.952], [-4.174, 8.349, -1.476], [0.0, 0.0, -1.476], [0.0, 4.174, -1.476], [0.0, 8.349, -1.476], [-4.174, 4.174, -1.476], [-4.174, 10.436, 0.0], [0.0, 2.087, 0.0], [0.0, 6.262, 0.0], [-4.174, 2.087, 0.0], [-4.174, 6.262, 0.0], [-2.087, 6.262, 1.476], [-2.087, 10.436, 1.476], [-6.262, 6.262, 1.476], [2.087, 6.262, 1.476], [-2.087, 2.087, 1.476], [-2.087, 8.349, 2.952], [-6.262, 4.174, 2.952], [2.087, 4.174, 2.952], [2.087, 8.349, 2.952], [-2.087, 4.174, 2.952], [0.0, 4.174, 4.428], [0.0, 8.349, 4.428], [-4.174, 4.174, 4.428], [-4.174, 8.349, 4.428], [0.0, 0.0, 4.428], [0.019, 6.255, 5.913], [-4.176, 2.084, 5.919], [-4.198, 6.266, 5.889], [-4.084, 10.43, 5.897], [-0.088, 2.095, 5.903], [-6.335, 6.288, 7.311], [2.177, 6.24, 7.322], [-2.145, 2.12, 7.466], [-2.106, 6.267, 7.358], [-2.037, 10.409, 7.463], [-6.256, 8.342, 8.809], [2.154, 8.298, 8.84], [-6.204, 4.245, 8.846], [-2.048, 8.302, 8.93], [-2.271, 4.234, 8.941], [-4.291, 4.913, 10.117], [-0.035, 4.59, 10.193], [0.078, 7.548, 10.219], [-4.197, 7.725, 10.284], [-8.291, 4.202, 10.351], [0.025, 2.381, 11.792], [-4.115, 10.238, 11.807], [-5.095, 4.136, 12.261], [1.109, 8.644, 12.36], [-2.024, 6.418, 12.474], [-0.545, 4.498, 13.443], [-3.546, 8.26, 13.49], [-6.579, 5.855, 13.534], [2.545, 6.854, 13.577], [-4.123, 2.228, 13.626], [-1.27, 1.623, 13.827], [-2.803, 11.107, 13.847], [-3.613, 5.218, 13.946], [-0.429, 7.55, 13.982], [2.102, 4.262, 14.084], [-2.025, 6.386, 15.859], [-5.328, 3.92, 15.857], [0.494, 3.031, 15.883], [1.294, 8.857, 15.874], [0.07, 0.153, 15.988], [-2.369, 3.461, 16.008], [-4.511, 9.773, 15.925], [-1.646, 9.308, 16.029], [-4.92, 6.856, 16.106], [0.874, 5.917, 16.113], [-4.105, 2.226, 17.953], [-6.6, 5.547, 17.986], [-0.783, 4.724, 18.017], [-3.255, 8.066, 18.014], [2.565, 7.252, 17.981], [-2.855, 11.005, 17.95], [-1.177, 1.791, 17.975], [-3.688, 5.111, 17.982], [-6.179, 8.488, 18.03], [-0.34, 7.675, 18.002], [-1.601, 9.343, 19.881], [0.079, 0.125, 19.872], [-2.436, 3.457, 19.883], [-4.93, 6.798, 19.887], [0.91, 5.982, 19.89], [-5.341, 3.893, 20.253], [0.495, 3.056, 20.246], [-2.007, 6.396, 20.256], [-4.522, 9.734, 20.254], [1.321, 8.896, 20.238], [-2.854, 10.989, 22.101], [-1.164, 1.814, 22.09], [-3.676, 5.141, 22.103], [2.169, 4.311, 22.083], [-0.348, 7.646, 22.102], [-4.086, 2.197, 22.453], [-6.616, 5.551, 22.436], [-0.747, 4.731, 22.448], [-3.26, 8.071, 22.438], [2.562, 7.26, 22.45], [-2.429, 3.49, 24.321], [-4.948, 6.809, 24.3], [0.921, 6.001, 24.35], [-1.594, 9.312, 24.346], [0.066, 0.128, 24.362], [-5.361, 3.88, 24.318], [0.496, 3.037, 24.325], [-2.014, 6.415, 24.348], [-4.533, 9.772, 24.293], [1.364, 8.902, 24.395]]}, "structure_relaxed_in_r2scan": {"lattice_angstrom": [[4.174, 8.349, 0.0], [-8.349, 4.174, 0.0], [-0.362, 2.411, 42.462]], "species": ["Zr", "Zr", "Zr", "Zr", "Zr", "Ga", "Ga", "Ga", "Ga", "Ga", "Ga", "Ga", "Ga", "Ga", "Ga", "Zr", "Zr", "Zr", "Zr", "Zr", "P", "P", "P", "P", "P", "Zr", "In", "Zr", "In", "In", "In", "In", "P", "P", "P", "P", "P", "In", "In", "In", "In", "In", "P", "P", "P", "P", "P", "In", "In", "In", "In", "In", "P", "P", "P", "P", "P", "In", "In", "In", "In", "In", "P", "P", "P", "P", "P", "In", "In", "In", "In", "In", "P", "P", "P", "P", "P", "In", "In", "In", "In", "In", "P", "P", "P", "P", "P", "In", "In", "In", "In", "In", "P", "P", "P", "P", "P", "Ga", "In", "In", "In", "In", "P", "P", "P", "P", "P", "Zr", "Zr", "Zr", "Zr", "Zr", "Ga", "Ga", "Ga", "Ga", "P", "Ga", "Ga", "Ga", "Ga", "Zr", "Zr", "Ga", "Zr", "Zr", "Zr", "Ga", "Ga", "Ga", "Ga", "Ga", "Ga", "Ga", "Ga", "Ga", "Ga", "Zr", "Zr", "Zr", "Zr", "Zr", "Ga", "Ga", "Ga", "Ga", "Ga", "Ga", "Ga", "Ga", "Ga", "Ga", "Zr", "Zr", "Zr", "Zr", "Zr", "Ga", "Ga", "Ga", "Ga", "Ga", "Ga", "Ga", "Ga", "Ga", "Ga"], "cartesian_positions_angstrom": [[-3.018, 5.68, -16.24], [-0.377, 2.305, -16.237], [-6.25, 3.13, -16.213], [0.448, 8.167, -16.234], [-5.388, 8.969, -16.095], [0.043, 5.238, -15.943], [-3.32, 2.709, -15.959], [-2.513, 8.563, -15.948], [3.379, 7.777, -15.834], [-5.859, 6.06, -15.685], [-1.727, 3.987, -14.335], [-0.849, 9.724, -14.185], [-7.482, 4.854, -14.003], [1.725, 6.611, -13.992], [-4.176, 7.323, -13.916], [-1.17, 6.729, -13.82], [-2.008, 1.225, -13.578], [-4.461, 4.146, -13.572], [-3.8, 10.369, -13.547], [0.959, 3.72, -13.475], [-2.259, 8.608, -12.467], [0.339, 5.74, -11.88], [-3.769, 2.19, -11.78], [-4.462, 5.973, -11.798], [-0.247, 2.09, -11.708], [-1.89, 4.25, -11.601], [-2.266, 11.3, -11.18], [-0.193, 8.1, -10.941], [2.837, 6.192, -10.944], [-6.446, 6.376, -10.215], [-2.615, 6.597, -10.068], [-2.046, 1.962, -9.774], [1.986, 7.997, -8.935], [-2.011, 8.759, -8.918], [2.153, 4.389, -8.976], [-6.309, 4.189, -8.901], [-2.086, 4.307, -8.75], [-0.067, 8.294, -7.321], [-4.243, 4.17, -7.366], [-4.178, 8.357, -7.437], [-0.025, -0.064, -7.404], [0.109, 4.225, -7.412], [-4.171, 2.078, -5.909], [-4.173, 6.28, -5.925], [-4.175, 10.409, -5.903], [-0.003, 2.08, -5.967], [0.001, 6.238, -5.866], [2.087, 6.262, -4.428], [-2.087, 2.087, -4.428], [-2.087, 6.262, -4.428], [-2.087, 10.436, -4.428], [-6.262, 6.262, -4.428], [2.087, 8.349, -2.952], [-2.087, 4.174, -2.952], [-2.087, 8.349, -2.952], [-6.262, 4.174, -2.952], [2.087, 4.174, -2.952], [-4.174, 8.349, -1.476], [0.0, 0.0, -1.476], [0.0, 4.174, -1.476], [0.0, 8.349, -1.476], [-4.174, 4.174, -1.476], [-4.174, 10.436, 0.0], [0.0, 2.087, 0.0], [0.0, 6.262, 0.0], [-4.174, 2.087, 0.0], [-4.174, 6.262, 0.0], [-2.087, 6.262, 1.476], [-2.087, 10.436, 1.476], [-6.262, 6.262, 1.476], [2.087, 6.262, 1.476], [-2.087, 2.087, 1.476], [-2.087, 8.349, 2.952], [-6.262, 4.174, 2.952], [2.087, 4.174, 2.952], [2.087, 8.349, 2.952], [-2.087, 4.174, 2.952], [0.0, 4.174, 4.428], [0.0, 8.349, 4.428], [-4.174, 4.174, 4.428], [-4.174, 8.349, 4.428], [0.0, 0.0, 4.428], [0.028, 6.26, 5.912], [-4.175, 2.082, 5.912], [-4.188, 6.265, 5.884], [-4.085, 10.426, 5.888], [-0.064, 2.095, 5.889], [-6.32, 6.288, 7.322], [2.187, 6.226, 7.338], [-2.125, 2.114, 7.439], [-2.096, 6.266, 7.365], [-2.037, 10.394, 7.463], [-6.235, 8.333, 8.833], [2.178, 8.309, 8.827], [-6.194, 4.226, 8.83], [-2.088, 8.298, 8.945], [-2.218, 4.208, 8.918], [-4.234, 4.877, 10.039], [0.002, 4.635, 10.226], [0.077, 7.614, 10.166], [-4.229, 7.661, 10.38], [-8.27, 4.222, 10.344], [-0.06, 2.371, 11.806], [-3.956, 10.36, 11.862], [-5.043, 4.214, 12.195], [1.086, 8.642, 12.34], [-2.019, 6.411, 12.436], [-0.535, 4.511, 13.429], [-3.55, 8.264, 13.433], [-6.582, 5.872, 13.512], [2.55, 6.849, 13.553], [-4.166, 2.255, 13.548], [-1.284, 1.653, 13.902], [-2.845, 11.106, 13.971], [-3.596, 5.235, 13.908], [-0.453, 7.559, 13.936], [2.126, 4.268, 13.995], [-2.042, 6.385, 15.821], [-5.359, 3.927, 15.814], [0.446, 3.017, 15.88], [1.279, 8.857, 15.846], [0.031, 0.156, 16.034], [-2.437, 3.473, 16.003], [-4.497, 9.78, 15.902], [-1.621, 9.278, 16.038], [-4.938, 6.854, 16.083], [0.866, 5.935, 16.084], [-4.112, 2.216, 17.969], [-6.617, 5.553, 17.978], [-0.797, 4.716, 18.002], [-3.268, 8.068, 18.008], [2.551, 7.23, 17.988], [-2.858, 11.002, 17.957], [-1.2, 1.799, 17.98], [-3.703, 5.119, 17.992], [-6.214, 8.478, 18.016], [-0.37, 7.649, 18.019], [-1.621, 9.343, 19.876], [0.064, 0.122, 19.849], [-2.444, 3.459, 19.868], [-4.954, 6.8, 19.861], [0.901, 5.986, 19.872], [-5.357, 3.886, 20.274], [0.479, 3.056, 20.258], [-2.031, 6.402, 20.28], [-4.539, 9.732, 20.277], [1.311, 8.893, 20.274], [-2.862, 10.986, 22.098], [-1.182, 1.809, 22.073], [-3.705, 5.142, 22.087], [2.148, 4.308, 22.071], [-0.355, 7.646, 22.1], [-4.098, 2.2, 22.47], [-6.627, 5.559, 22.461], [-0.764, 4.728, 22.458], [-3.284, 8.065, 22.47], [2.553, 7.24, 22.492], [-2.421, 3.464, 24.328], [-4.977, 6.818, 24.327], [0.918, 5.989, 24.374], [-1.61, 9.304, 24.342], [0.047, 0.127, 24.37], [-5.382, 3.874, 24.324], [0.472, 3.037, 24.341], [-2.033, 6.39, 24.339], [-4.548, 9.768, 24.342], [1.336, 8.877, 24.39]]}}, {"contact_face": "(130)", "contact_strains_percent": [1.1, -5.1], "area_angstrom2": 69.7, "formula": "Ga31In32P36Zr21", "electron_barrier_eV": 0.34, "hole_barrier_eV": 1.0, "interface_energy_J_per_m2": 0.4, "rough_electron_barriers_at_the_semiconductors_upper_and_lower_faces_from_the_field_in_its_middle_eV": [0.29, 0.39], "k_mesh": [4, 4, 1], "largest_force_eV_per_angstrom": 0.109, "relaxation_settled": true, "thickest_mixed_layer_angstrom": 1.6, "contact_atoms": 52, "contact_atoms_over_3.6_angstrom_from_the_semiconductors": 30, "structure_from_the_learned_potential": {"lattice_angstrom": [[8.349, 0.0, 0.0], [0.0, 8.349, 0.0], [-2.069, 1.63, 38.528]], "species": ["Zr", "Zr", "Zr", "Zr", "Ga", "Ga", "Ga", "Ga", "Ga", "Ga", "Ga", "Ga", "Zr", "Zr", "Zr", "Zr", "P", "P", "P", "P", "In", "In", "In", "In", "P", "P", "P", "P", "In", "In", "In", "In", "P", "P", "P", "P", "In", "In", "In", "In", "P", "P", "P", "P", "In", "In", "In", "In", "P", "P", "P", "P", "In", "In", "In", "In", "P", "P", "P", "P", "In", "In", "In", "In", "P", "P", "P", "P", "In", "In", "In", "In", "P", "P", "P", "P", "In", "In", "In", "In", "Ga", "P", "P", "Zr", "Zr", "Zr", "P", "P", "Zr", "Zr", "Ga", "Ga", "Ga", "Ga", "Ga", "Ga", "Zr", "Zr", "Ga", "Ga", "Zr", "Zr", "Ga", "Ga", "Ga", "Ga", "Ga", "Ga", "Zr", "Zr", "Ga", "Ga", "Zr", "Zr", "Ga", "Ga", "Ga", "Ga", "Ga", "Ga"], "cartesian_positions_angstrom": [[4.168, 1.456, -16.5], [8.34, 1.456, -16.499], [4.167, 6.764, -16.324], [8.342, 6.764, -16.324], [8.355, 4.11, -16.31], [4.166, 4.11, -16.31], [2.081, 8.328, -15.076], [6.256, 8.33, -15.082], [6.255, 2.608, -14.732], [2.081, 2.606, -14.728], [6.253, 5.675, -14.696], [2.079, 5.676, -14.693], [8.342, 4.173, -13.531], [4.168, 4.173, -13.531], [8.344, 8.358, -13.328], [4.173, 8.358, -13.328], [4.173, 6.219, -11.861], [8.348, 6.219, -11.861], [8.351, 2.136, -11.854], [4.176, 2.136, -11.854], [2.086, 6.263, -10.354], [6.26, 6.262, -10.354], [6.263, 2.079, -10.347], [2.088, 2.079, -10.347], [2.089, 8.344, -8.856], [6.263, 8.344, -8.856], [2.089, 4.173, -8.868], [6.263, 4.173, -8.868], [4.175, 4.175, -7.388], [4.175, 8.349, -7.378], [0.0, 4.175, -7.388], [0.0, 8.349, -7.378], [4.175, 6.259, -5.906], [4.175, 2.089, -5.907], [0.001, 6.259, -5.906], [0.001, 2.089, -5.907], [6.262, 2.087, -4.428], [6.262, 6.262, -4.428], [2.087, 2.087, -4.428], [2.087, 6.262, -4.428], [6.262, 4.174, -2.952], [6.262, 0.0, -2.952], [2.087, 4.174, -2.952], [2.087, 0.0, -2.952], [0.0, 8.349, -1.476], [0.0, 4.174, -1.476], [4.174, 8.349, -1.476], [4.174, 4.174, -1.476], [0.0, 2.087, 0.0], [0.0, 6.262, 0.0], [4.174, 2.087, 0.0], [4.174, 6.262, 0.0], [2.087, 6.262, 1.476], [2.087, 2.087, 1.476], [6.262, 6.262, 1.476], [6.262, 2.087, 1.476], [2.087, 0.0, 2.952], [2.087, 4.174, 2.952], [6.262, 0.0, 2.952], [6.262, 4.174, 2.952], [4.174, 4.174, 4.428], [4.174, 8.349, 4.428], [0.0, 4.174, 4.428], [0.0, 0.0, 4.428], [4.173, 6.259, 5.93], [4.174, 2.085, 5.86], [-0.001, 6.262, 5.935], [0.001, 2.089, 5.921], [6.222, 2.077, 7.35], [6.26, 6.27, 7.418], [2.126, 2.078, 7.352], [2.085, 6.268, 7.42], [2.155, 0.055, 8.875], [6.194, 0.056, 8.877], [2.172, 4.118, 8.874], [6.171, 4.118, 8.872], [8.344, 3.923, 10.193], [-0.0, 8.31, 10.242], [4.172, 8.091, 10.497], [4.171, 4.609, 10.499], [0.004, 6.081, 11.628], [0.004, 2.006, 12.053], [4.176, 2.275, 12.211], [4.181, 6.384, 12.92], [2.077, 3.888, 13.11], [6.279, 3.888, 13.116], [1.682, 6.464, 13.183], [6.679, 6.464, 13.188], [6.117, 0.658, 13.396], [2.244, 0.658, 13.395], [0.007, 2.1, 14.654], [4.18, 2.19, 14.753], [0.008, 7.726, 14.736], [0.007, 4.644, 14.913], [4.182, 4.643, 14.99], [4.184, 7.943, 15.111], [2.102, 6.284, 15.922], [6.264, 6.284, 15.925], [6.36, 0.589, 16.238], [2.015, 0.59, 16.238], [2.082, 3.229, 16.408], [6.281, 3.228, 16.408], [4.182, 4.753, 17.63], [0.008, 4.78, 17.587], [4.184, 1.845, 17.724], [0.01, 1.896, 17.742], [4.183, 7.342, 17.797], [0.01, 7.351, 17.755], [2.081, 0.507, 19.019], [6.29, 0.506, 19.018], [2.12, 3.163, 19.217], [6.269, 3.163, 19.218], [2.094, 5.813, 19.338], [6.275, 5.813, 19.338], [4.184, 7.313, 20.579], [0.01, 7.309, 20.577], [4.186, 4.482, 20.725], [0.011, 4.47, 20.713], [4.186, 1.602, 20.706], [0.01, 1.599, 20.728]]}, "structure_relaxed_in_r2scan": {"lattice_angstrom": [[8.349, 0.0, 0.0], [0.0, 8.349, 0.0], [-2.072, 1.609, 38.557]], "species": ["Zr", "Zr", "Zr", "Zr", "Ga", "Ga", "Ga", "Ga", "Ga", "Ga", "Ga", "Ga", "Zr", "Zr", "Zr", "Zr", "P", "P", "P", "P", "In", "In", "In", "In", "P", "P", "P", "P", "In", "In", "In", "In", "P", "P", "P", "P", "In", "In", "In", "In", "P", "P", "P", "P", "In", "In", "In", "In", "P", "P", "P", "P", "In", "In", "In", "In", "P", "P", "P", "P", "In", "In", "In", "In", "P", "P", "P", "P", "In", "In", "In", "In", "P", "P", "P", "P", "In", "In", "In", "In", "Ga", "P", "P", "Zr", "Zr", "Zr", "P", "P", "Zr", "Zr", "Ga", "Ga", "Ga", "Ga", "Ga", "Ga", "Zr", "Zr", "Ga", "Ga", "Zr", "Zr", "Ga", "Ga", "Ga", "Ga", "Ga", "Ga", "Zr", "Zr", "Ga", "Ga", "Zr", "Zr", "Ga", "Ga", "Ga", "Ga", "Ga", "Ga"], "cartesian_positions_angstrom": [[4.167, 1.465, -16.513], [8.346, 1.465, -16.513], [4.174, 6.778, -16.355], [8.339, 6.778, -16.355], [8.351, 4.123, -16.371], [4.161, 4.123, -16.371], [2.083, 8.338, -15.078], [6.257, 8.352, -15.08], [6.257, 2.584, -14.73], [2.082, 2.562, -14.703], [6.257, 5.73, -14.705], [2.082, 5.719, -14.725], [8.345, 4.171, -13.589], [4.169, 4.171, -13.589], [8.34, 8.334, -13.305], [4.175, 8.334, -13.305], [4.172, 6.188, -11.844], [8.349, 6.188, -11.844], [8.345, 2.138, -11.859], [4.177, 2.139, -11.859], [2.086, 6.26, -10.337], [6.26, 6.258, -10.338], [6.261, 2.083, -10.35], [2.086, 2.085, -10.355], [2.087, 8.351, -8.86], [6.261, 8.348, -8.859], [2.087, 4.168, -8.859], [6.261, 4.169, -8.858], [4.174, 4.172, -7.387], [4.174, 8.349, -7.384], [-0.0, 4.172, -7.387], [-0.0, 8.349, -7.384], [4.174, 6.26, -5.906], [4.174, 2.087, -5.904], [0.0, 6.26, -5.906], [-0.0, 2.087, -5.904], [6.262, 2.087, -4.428], [6.262, 6.262, -4.428], [2.087, 2.087, -4.428], [2.087, 6.262, -4.428], [6.262, 4.174, -2.952], [6.262, 0.0, -2.952], [2.087, 4.174, -2.952], [2.087, 0.0, -2.952], [0.0, 8.349, -1.476], [0.0, 4.174, -1.476], [4.174, 8.349, -1.476], [4.174, 4.174, -1.476], [0.0, 2.087, 0.0], [0.0, 6.262, 0.0], [4.174, 2.087, 0.0], [4.174, 6.262, 0.0], [2.087, 6.262, 1.476], [2.087, 2.087, 1.476], [6.262, 6.262, 1.476], [6.262, 2.087, 1.476], [2.087, 0.0, 2.952], [2.087, 4.174, 2.952], [6.262, 0.0, 2.952], [6.262, 4.174, 2.952], [4.174, 4.174, 4.428], [4.174, 8.349, 4.428], [0.0, 4.174, 4.428], [0.0, 0.0, 4.428], [4.174, 6.261, 5.928], [4.175, 2.088, 5.854], [0.0, 6.264, 5.932], [0.0, 2.094, 5.922], [6.217, 2.09, 7.353], [6.265, 6.282, 7.424], [2.132, 2.09, 7.353], [2.084, 6.28, 7.424], [2.164, 0.065, 8.882], [6.187, 0.065, 8.883], [2.175, 4.138, 8.881], [6.173, 4.139, 8.88], [8.348, 3.956, 10.197], [0.001, 8.317, 10.236], [4.175, 8.062, 10.513], [4.176, 4.663, 10.501], [0.005, 6.116, 11.623], [0.005, 2.036, 12.042], [4.181, 2.282, 12.281], [4.181, 6.398, 12.948], [2.103, 3.919, 13.059], [6.263, 3.92, 13.058], [1.68, 6.471, 13.187], [6.682, 6.472, 13.188], [6.083, 0.644, 13.424], [2.285, 0.643, 13.424], [0.009, 2.091, 14.594], [4.183, 2.162, 14.779], [0.009, 7.75, 14.686], [0.008, 4.649, 14.86], [4.183, 4.621, 14.976], [4.183, 7.865, 15.141], [2.039, 6.27, 15.932], [6.326, 6.269, 15.933], [6.346, 0.575, 16.263], [2.019, 0.576, 16.262], [2.078, 3.204, 16.368], [6.289, 3.204, 16.368], [4.184, 4.742, 17.617], [0.009, 4.736, 17.594], [4.184, 1.85, 17.757], [0.009, 1.888, 17.768], [4.184, 7.312, 17.794], [0.009, 7.309, 17.78], [2.079, 0.486, 19.043], [6.288, 0.486, 19.043], [2.118, 3.157, 19.198], [6.25, 3.157, 19.198], [2.094, 5.802, 19.325], [6.274, 5.802, 19.325], [4.184, 7.299, 20.609], [0.01, 7.289, 20.606], [4.184, 4.472, 20.72], [0.01, 4.458, 20.702], [4.184, 1.592, 20.733], [0.01, 1.592, 20.745]]}}], "notes_on_the_results": {"notes": ["in cells 1, 2 and 3 the two interfaces together are rich in the semiconductor's anions, as the search could choose among a face's endings and add atoms; a real contact with fewer to draw on could have another barrier", "at electron barriers under 0.09 eV the Fermi level is inside r²SCAN's own conduction band, whose electrons may hold the barrier up", "in 2 of its 3 cells the two crystals have mixed, so the interface isn't abrupt: the barrier there is that of the mixed layer found, and not of the contact's own crystal and face, and the interface energy includes the heat of that reaction, as far as this thin cell and short search let it go", "the search could add or remove atoms at the chemical potentials given, as if from a reservoir, and the interface energy includes what that gained; had the two crystals been their only source, with pure elements left over, the same cells would give 1.29 J/m², or less if those elements reacted in turn"]}, "run_times": ["structure search with the learned potential PET-MAD, 3 runs (120 to 167 atoms): 580 to 761 s each on 16 vCPUs (AMD EPYC, Intel Xeon).", "r²SCAN relaxation in our DFT code, 3 runs (120 to 167 atoms): 160 to 395 s each on 16 vCPUs (AMD EPYC, Intel Xeon).", "r²SCAN single point in our DFT code (133 atoms): 1,017 s on 16 vCPUs (AMD EPYC).", "r²SCAN single point in our DFT code (167 atoms): 297 s on 60 vCPUs (Intel Xeon).", "r²SCAN single point in our DFT code (120 atoms): 233 s on 16 vCPUs (AMD EPYC)."]}